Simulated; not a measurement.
{"material": "amorphous Sb₅₂Te₄₈", "family": "selector and phase-change alloys", "design": {"base": "Sb", "second": "Te", "second_percent": 48, "third": null, "third_percent": 0, "fourth": null, "fourth_percent": 0}, "nominal_atomic_percent": {"Sb": 52.0, "Te": 48.0}, "method": "One cell of this glass, which learned potentials quenched from the melt and DFT then relaxed. One cell's values scatter about the glass's. The melts were cooled under a load, which was chosen to bring six trial glasses near their measured densities. So fast a quench leaves more disorder than a real glass has, and the composition may really crystallise or unmix. The cells were relaxed in r²SCAN+rVV10 at one k-point, without spin, first by VASP and then more tightly by our DFT code, which moved this cell's atoms by up to 0.14 Å. The density, the neighbours, the spectrum and HSE06's levels are our DFT code's, of the cells as it left them. The moduli, the formation energy and any dielectric constant are VASP's, of the cells as VASP had left them. A cell counts as relaxed if no force is over 0.15 eV/Å. A learned potential proposes how the ions follow a strain or a field, and directions in which it slides are pinned. That can leave one cell's modulus a fifth too high. The moduli are Voigt's averages, an upper bound. Neighbours are counted within 0.4 Å of the sum of their covalent radii but not across four-membered rings, and their means are over the atoms. The mean bond length averages each kind of bond's median. The formation energy is from the elements' crystals and molecules, whose runs had their own cutoff and k-meshes, with no correction. The electrons' responses are plain r²SCAN's. The spectrum is our DFT code's, of independent electrons on a 2×2×2 mesh, with the empty bands raised by HSE06's shift. Tauc's line is fitted where α is 100,000 to 400,000 per cm. The index is at 1550 nm, from that spectrum alone. The index leaves out the defects' absorption, below the Tauc gap or under 0.25 eV in r²SCAN. A nearly gapless cell's index can be a fifth from the others'. In plain r²SCAN this cell's gap is 0.38 eV at Γ, but 0.19 eV on the spectrum's mesh, so a gap at Γ overstates its band gap.", "check_against_measurements": {"summary": "Against measurements on chalcogenide films and glasses, this method's mean error, and its root-mean-square error in a change, were: density 3% low and 4% (32 cases, and 1 with no value); Young's modulus 14% low and 20% (32 cases); index 7% high and 11% (18 cases); dielectric constant κ 4% high and 24% (8 cases, and 2 with no value); Tauc gap 22% low and 29% (27 cases). Over amorphous materials of all sorts, they were 1% high and 2% for 50 bond lengths, and 1% high and 13% for 53 coordination numbers. Between like materials the Tauc gap did no better than predicting no change. There were too few cases to judge dielectric constant κ. No formation energy or thermal conductivity was compared. The check didn't have our DFT code's relaxation, spectra and levels, so the errors with those are untested.", "properties": {"density": {"bar": "met", "least_change_taken_as_resolved": "10%"}, "Young's modulus": {"bar": "missed, with an error in a change of 20%, against a bar of 13% and 44% for predicting no change", "least_change_taken_as_resolved": "22%"}, "refractive index": {"bar": "missed, with an error in a change of 11%, against a bar of 3.5% and 22% for predicting no change", "least_change_taken_as_resolved": "13%"}, "mean bond length": {"bar": "missed, with an error in a change of 2.7% among films, against a bar of 2% and 22% for predicting no change", "least_change_taken_as_resolved": "4%"}, "mean coordination number": {"bar": "missed, with an error in a change of 13% (15% among films), against a bar of 10% and 69% for predicting no change", "least_change_taken_as_resolved": "17%"}}, "failed": {"Tauc gap, between like materials": "an error in a change of 29%, against a bar of 9% and 24% for predicting no change"}}, "atoms_in_the_cell": {"Sb": 52, "Te": 48}, "density_g_per_cm3": 5.837, "youngs_modulus_gpa": null, "mean_coordination": 2.62, "mean_bond_length_angstrom": 2.887, "formation_energy_ev_per_atom": 0.039, "refractive_index": 5.21, "tauc_gap_ev": 0.407, "bulk_modulus_gpa": null, "shear_modulus_gpa": null, "hse06_gap_between_levels_at_gamma_ev": 0.54, "failures": ["It gave no response to a field. As VASP had left it, its Born charges missed their sum rule by over 0.1 e an atom, as a stalled run's can, and it is left out."], "structure_from_the_learned_potential": {"cubic_cell_side_angstrom": 14.935, "positions_angstrom": {"Sb": [[7.611, 3.402, 11.513], [12.696, 6.915, 12.538], [5.84, 7.008, 12.31], [14.746, 10.206, 2.926], [3.677, 1.883, 10.514], [10.389, 13.225, 6.012], [2.959, 5.798, 5.875], [11.588, 12.905, 13.147], [6.25, 6.36, 1.865], [14.273, 9.75, 8.927], [5.126, 1.344, 14.307], [1.504, 6.383, 14.521], [4.632, 0.858, 3.18], [0.102, 0.352, 13.85], [5.429, 2.683, 7.16], [13.679, 4.382, 9.298], [8.035, 14.047, 2.326], [4.825, 12.017, 10.762], [1.737, 2.501, 4.427], [2.286, 12.394, 7.158], [3.494, 8.381, 8.942], [13.333, 13.898, 6.886], [9.477, 6.815, 13.712], [4.142, 9.897, 6.478], [6.262, 9.185, 1.325], [12.046, 3.13, 5.443], [3.983, 7.873, 14.324], [12.853, 6.802, 1.514], [2.634, 13.669, 4.217], [12.976, 12.693, 9.456], [11.448, 6.02, 10.033], [1.146, 5.932, 9.879], [8.993, 1.418, 0.656], [11.565, 14.754, 10.876], [13.746, 5.21, 6.555], [10.215, 7.957, 1.319], [6.462, 0.443, 5.584], [6.93, 6.284, 5.814], [6.733, 10.798, 7.405], [9.279, 9.844, 10.899], [0.559, 13.843, 10.421], [13.906, 2.732, 1.634], [7.136, 5.249, 14.267], [8.17, 3.847, 7.379], [8.504, 9.916, 3.804], [7.651, 12.412, 5.052], [11.475, 10.453, 0.259], [3.481, 10.916, 1.317], [11.189, 10.48, 4.879], [8.951, 13.819, 9.961], [3.018, 4.808, 1.537], [9.256, 0.911, 7.401]], "Te": [[7.855, 0.59, 13.182], [8.328, 12.168, 12.242], [5.095, 13.384, 8.234], [0.942, 7.793, 7.417], [6.1, 9.502, 10.045], [11.907, 10.174, 12.039], [10.718, 5.449, 6.426], [3.402, 14.732, 12.387], [2.958, 10.301, 13.427], [2.21, 8.618, 2.49], [4.89, 7.939, 4.555], [1.215, 0.055, 7.78], [4.717, 5.846, 8.118], [1.41, 3.546, 7.06], [14.52, 1.452, 11.29], [5.244, 13.918, 1.059], [10.787, 14.656, 3.549], [2.529, 2.117, 0.908], [14.531, 11.22, 6.264], [8.491, 8.518, 6.728], [2.222, 11.135, 9.894], [0.771, 4.974, 3.307], [8.571, 5.945, 3.402], [6.694, 2.713, 1.703], [10.601, 4.015, 14.109], [1.466, 4.331, 12.548], [12.194, 12.045, 2.757], [11.609, 4.163, 2.459], [4.646, 3.93, 12.294], [4.774, 11.834, 4.059], [7.76, 5.575, 9.648], [0.188, 8.014, 11.535], [13.686, 4.311, 13.39], [14.285, 1.033, 3.941], [8.565, 11.534, 1.204], [1.297, 12.848, 1.799], [14.164, 9.404, 0.249], [12.485, 0.619, 0.159], [13.118, 7.975, 4.07], [6.397, 1.29, 9.846], [10.629, 3.222, 11.406], [14.502, 12.593, 13.17], [11.9, 8.459, 8.309], [11.92, 1.681, 8.01], [9.892, 11.51, 8.601], [4.84, 4.016, 4.579], [7.352, 9.16, 13.61], [8.805, 1.942, 4.658]]}}, "structure_relaxed_by_dft": {"cubic_cell_side_angstrom": 15.246, "positions_angstrom": {"Sb": [[7.705, 3.442, 11.747], [12.999, 7.053, 12.613], [6.072, 7.462, 12.919], [14.995, 10.216, 2.71], [3.95, 1.793, 10.772], [10.545, 13.314, 6.356], [3.014, 5.805, 6.021], [11.74, 13.209, 13.293], [6.386, 6.518, 1.978], [14.603, 9.945, 9.006], [5.249, 1.384, 14.679], [1.427, 6.306, 14.559], [4.945, 1.057, 3.239], [0.028, 0.371, 14.066], [5.642, 2.71, 7.186], [13.995, 4.477, 9.316], [8.432, 14.333, 2.454], [4.738, 12.254, 10.9], [1.73, 2.602, 4.49], [2.355, 12.69, 7.34], [3.444, 8.496, 8.972], [13.459, 13.933, 6.929], [9.751, 6.757, 13.92], [4.28, 10.053, 6.647], [6.087, 9.323, 1.326], [12.248, 3.253, 5.554], [4.0, 8.171, 14.806], [13.12, 6.744, 1.534], [3.287, 13.972, 4.704], [13.325, 12.98, 9.618], [11.787, 6.107, 10.145], [1.107, 6.053, 9.922], [9.198, 1.408, 0.739], [11.686, 14.919, 10.949], [13.87, 5.394, 6.585], [10.574, 8.004, 1.119], [6.679, 0.481, 5.62], [7.028, 6.492, 5.947], [6.943, 10.886, 7.53], [8.839, 10.101, 11.289], [0.544, 14.212, 10.529], [14.138, 2.797, 1.707], [7.272, 5.48, 14.652], [8.299, 3.994, 7.463], [8.748, 10.333, 3.523], [7.74, 12.565, 5.087], [11.965, 10.395, 0.074], [3.448, 11.401, 1.424], [11.292, 10.827, 4.96], [9.124, 13.902, 9.987], [2.928, 4.851, 1.415], [9.452, 1.157, 7.516]], "Te": [[8.008, 0.671, 13.586], [8.186, 12.61, 12.353], [5.012, 13.621, 8.38], [0.948, 7.959, 7.53], [6.119, 9.758, 10.197], [11.791, 10.422, 12.468], [11.054, 5.74, 6.446], [3.626, 15.087, 12.76], [2.967, 10.557, 13.809], [2.333, 9.06, 2.778], [4.909, 8.085, 4.733], [1.219, 0.015, 7.901], [4.714, 5.985, 8.272], [1.544, 3.514, 7.149], [14.743, 1.482, 11.498], [5.472, 14.33, 1.194], [11.089, 14.769, 3.746], [2.565, 2.142, 0.952], [14.726, 11.355, 6.434], [8.624, 8.635, 6.937], [2.153, 11.293, 10.243], [0.848, 5.063, 3.348], [8.686, 6.318, 3.537], [6.971, 2.763, 1.887], [10.86, 4.086, 14.32], [1.61, 4.252, 12.656], [12.626, 12.479, 3.102], [11.844, 4.325, 2.532], [4.644, 3.959, 12.471], [5.103, 11.902, 4.072], [7.9, 5.524, 9.779], [0.194, 8.06, 11.668], [14.174, 4.73, 13.902], [14.489, 1.26, 4.094], [9.065, 11.949, 1.145], [1.564, 13.332, 2.528], [14.609, 9.335, 0.043], [12.862, 0.641, 0.29], [13.352, 8.215, 3.966], [6.659, 1.36, 10.055], [10.691, 3.219, 11.735], [14.6, 12.953, 13.387], [12.177, 8.577, 8.689], [12.185, 1.669, 8.003], [10.043, 11.472, 8.941], [4.959, 4.123, 4.711], [7.674, 9.464, 14.148], [9.033, 1.896, 4.781]]}}, "structure_as_vasp_had_left_it": {"cubic_cell_side_angstrom": 15.235, "positions_angstrom": {"Sb": [[7.68, 3.448, 11.757], [12.984, 7.11, 12.629], [6.149, 7.379, 12.831], [15.039, 10.253, 2.775], [3.899, 1.847, 10.776], [10.538, 13.318, 6.347], [2.999, 5.807, 5.999], [11.782, 13.216, 13.314], [6.384, 6.488, 1.953], [14.581, 9.946, 9.023], [5.256, 1.399, 14.669], [1.436, 6.333, 14.57], [4.876, 0.988, 3.237], [0.053, 0.384, 14.075], [5.608, 2.689, 7.178], [13.938, 4.487, 9.349], [8.427, 14.291, 2.439], [4.758, 12.263, 10.928], [1.714, 2.58, 4.522], [2.34, 12.678, 7.372], [3.439, 8.481, 8.957], [13.451, 13.992, 6.939], [9.815, 6.763, 13.966], [4.224, 10.027, 6.607], [6.092, 9.296, 1.245], [12.211, 3.253, 5.553], [4.06, 8.12, 14.694], [13.17, 6.784, 1.578], [3.238, 13.942, 4.611], [13.305, 12.994, 9.62], [11.747, 6.156, 10.168], [1.091, 6.041, 9.925], [9.221, 1.412, 0.709], [11.702, 14.952, 10.982], [13.839, 5.394, 6.606], [10.602, 8.025, 1.191], [6.652, 0.456, 5.618], [7.017, 6.457, 5.943], [6.867, 10.914, 7.527], [8.872, 10.099, 11.264], [0.541, 14.223, 10.54], [14.127, 2.784, 1.703], [7.34, 5.434, 14.636], [8.283, 3.952, 7.459], [8.737, 10.249, 3.617], [7.723, 12.57, 5.073], [11.935, 10.457, 0.12], [3.512, 11.369, 1.348], [11.299, 10.791, 4.997], [9.118, 13.96, 10.032], [2.936, 4.869, 1.452], [9.42, 1.07, 7.464]], "Te": [[8.013, 0.671, 13.55], [8.153, 12.587, 12.351], [5.057, 13.611, 8.385], [0.913, 7.942, 7.539], [6.106, 9.753, 10.192], [11.78, 10.409, 12.479], [11.014, 5.744, 6.445], [3.589, 15.082, 12.722], [3.03, 10.513, 13.696], [2.379, 9.024, 2.697], [4.898, 8.045, 4.713], [1.251, 0.045, 7.911], [4.7, 5.964, 8.265], [1.502, 3.526, 7.168], [14.73, 1.511, 11.514], [5.463, 14.298, 1.162], [11.072, 14.747, 3.707], [2.589, 2.153, 0.955], [14.755, 11.389, 6.458], [8.587, 8.663, 6.866], [2.146, 11.339, 10.176], [0.812, 5.029, 3.347], [8.679, 6.278, 3.534], [6.96, 2.736, 1.83], [10.884, 4.041, 14.373], [1.597, 4.267, 12.671], [12.616, 12.43, 3.104], [11.845, 4.336, 2.533], [4.65, 3.991, 12.508], [5.084, 11.86, 4.032], [7.883, 5.518, 9.758], [0.22, 8.074, 11.674], [14.156, 4.763, 13.914], [14.462, 1.241, 4.096], [9.016, 11.853, 1.183], [1.56, 13.296, 2.406], [14.601, 9.385, 0.101], [12.862, 0.572, 0.321], [13.379, 8.232, 4.03], [6.605, 1.384, 10.042], [10.688, 3.262, 11.754], [14.638, 12.942, 13.375], [12.132, 8.614, 8.68], [12.148, 1.655, 8.011], [9.97, 11.553, 8.874], [4.931, 4.106, 4.687], [7.768, 9.385, 14.069], [9.012, 1.875, 4.733]]}}, "notes_on_the_results": {"why_null": "Values of youngs_modulus_gpa, bulk_modulus_gpa and shear_modulus_gpa that aren't known to be sound are left out."}, "run_times": ["melt and quench on a learned NEP in LAMMPS, and an anneal on PET-MAD-S 1.6, 6 runs (100 atoms): 1,256 to 1,446 s each on 4 vCPUs (AMD EPYC, Intel Xeon).", "r²SCAN+rVV10 relaxation in our DFT code, 6 runs (100 atoms): 59 to 474 s each on 8 vCPUs (AMD EPYC, Intel Xeon).", "r²SCAN optical spectrum and HSE06 levels in our DFT code, 6 runs (100 atoms): 127 to 314 s each on 16 vCPUs (AMD EPYC, Intel Xeon)."]}